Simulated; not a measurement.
{"material": "amorphous Si₃₇Sb₂₀Te₄₃", "nominal_atomic_percent": {"Sb": 20.0, "Si": 37.0, "Te": 43.0}, "how_its_cells_were_made": "A learned potential (a NEP) cooled 6 melts of about 100 atoms (starting temperature 1200 K) at 0.7 K/ps, under 0.3 GPa, and another, PET-MAD, annealed them. VASP, in r²SCAN+rVV10 without spin, then relaxed each glass's atoms and volume at 0 K. The melts were cooled under a load, which was chosen to bring six trial glasses near their measured densities. So fast a quench leaves more disorder than a real glass has, and the composition may really crystallise or unmix.", "cell": "Number 3 of 6. One cell's values scatter about the glass's.", "atoms_in_the_cell": {"Sb": 20, "Si": 37, "Te": 43}, "structure": {"method": "A learned potential's quench, last relaxed in r²SCAN+rVV10 by our DFT code.", "cubic_cell_side_angstrom": 14.76, "positions_angstrom": {"Sb": [[0.99, 4.73, 6.3], [13.6, 2.05, 11.67], [5.83, 1.03, 4.83], [8.42, 10.68, 11.49], [3.71, 8.0, 5.91], [13.2, 5.79, 5.35], [6.86, 5.73, 6.27], [11.1, 11.45, 12.01], [6.09, 8.3, 7.42], [7.53, 11.66, 14.33], [7.94, 12.42, 5.81], [11.8, 4.43, 7.46], [3.28, 10.14, 1.07], [3.54, 5.36, 1.0], [8.16, 13.55, 10.19], [2.28, 10.47, 6.38], [1.56, 13.64, 4.03], [14.32, 12.3, 12.66], [6.98, 6.56, 3.52], [9.96, 2.69, 9.83]], "Si": [[10.72, 1.17, 2.33], [2.82, 2.81, 11.74], [2.21, 2.71, 3.62], [4.42, 3.23, 4.29], [14.05, 9.67, 12.81], [3.19, 8.45, 10.25], [10.79, 8.5, 8.34], [5.49, 4.56, 2.67], [9.85, 0.49, 11.19], [11.13, 10.32, 4.71], [0.3, 5.48, 10.2], [12.74, 5.53, 9.68], [12.68, 4.1, 3.43], [3.26, 10.33, 8.85], [6.94, 3.31, 12.66], [9.49, 0.37, 13.48], [3.29, 7.71, 2.13], [4.99, 8.19, 3.63], [11.83, 9.4, 13.51], [3.05, 9.18, 12.49], [1.51, 4.78, 2.62], [9.01, 2.74, 2.89], [12.1, 7.77, 10.15], [1.85, 11.83, 9.91], [11.26, 12.37, 0.9], [10.53, 13.6, 2.77], [1.06, 7.63, 9.81], [11.08, 10.02, 0.88], [1.04, 3.85, 8.74], [9.82, 12.82, 13.89], [7.23, 1.09, 13.4], [4.41, 13.42, 7.87], [11.54, 12.68, 4.71], [7.13, 3.28, 1.53], [10.95, 7.62, 12.23], [14.08, 9.05, 10.53], [11.81, 3.99, 11.21]], "Te": [[0.82, 7.64, 7.3], [5.54, 10.5, 2.79], [14.05, 2.04, 8.86], [1.08, 8.23, 13.87], [14.2, 11.33, 9.34], [1.2, 11.06, 2.98], [10.33, 13.49, 6.75], [5.97, 14.31, 11.85], [13.86, 13.16, 5.54], [12.18, 8.91, 2.87], [1.14, 1.9, 5.74], [2.4, 0.73, 12.88], [5.9, 1.18, 0.79], [4.64, 4.31, 12.67], [4.35, 12.29, 5.61], [1.88, 0.86, 1.91], [1.25, 7.2, 3.58], [12.6, 1.64, 3.94], [8.23, 2.45, 5.28], [6.01, 0.61, 7.66], [2.5, 11.79, 12.46], [7.54, 3.96, 10.33], [5.17, 6.98, 9.77], [14.09, 4.52, 1.35], [12.45, 9.52, 6.72], [4.13, 4.78, 6.27], [11.24, 1.78, 14.66], [0.87, 4.41, 12.42], [3.32, 3.02, 9.26], [5.44, 11.56, 9.3], [12.13, 14.47, 10.55], [8.48, 7.71, 11.95], [5.12, 8.69, 13.68], [8.8, 10.01, 8.67], [2.19, 14.11, 8.9], [8.69, 9.77, 4.96], [8.63, 9.4, 0.8], [7.98, 4.79, 14.43], [10.32, 4.94, 2.93], [9.69, 6.33, 7.67], [11.68, 5.43, 13.29], [13.65, 13.08, 0.59], [8.03, 13.37, 3.12]]}}, "density": {"method": "The volume that VASP's r²SCAN+rVV10 gave after the learned potential's quench.", "known_error": "It was about 4% under the measured density in 32 chalcogenide glasses and films.", "g_per_cm3": 4.63}, "thermal_conductivity": {"method": "Calculated by the harmonic theory of Allen and Feldman, in r²SCAN+rVV10 without spin, by our plane-wave PAW DFT code. That relaxed the cell's atoms again at its volume, to 0.003 eV/Å, and found its force constants by perturbation theory, at 300 eV and Γ. They were interpolated to 4×4×4 wavevectors. The long-ranged forces of the Born charges are left out in this cell, where the filled and empty levels at that k-point, which may be a defect's, lie within 0.5 eV, and the levels there are smeared by 0.05 eV. A mode's diffusivity sums its couplings to the others by the heat flux, and we gave that sum's delta function a Gaussian's standard deviation of 0.38 meV, which is four spacings of the lower half of the modes. The modes have Bose–Einstein statistics, and the structure is frozen at every temperature. Anharmonicity, the long free paths of sound waves, any electrons' heat and a film's interfaces are left out.", "known_error": "It usually reads low, and it failed its check on changes. For about 35 chalcogenide glasses and films at room temperature, it gave a median of about 0.75 of the measured value, and 0.6 to 1.15 for eight in ten. Most bulk selenides read about 0.7, as did Ge₂Sb₂Te₅, the best-measured film, while one laboratory's films and two Te-rich glasses mostly read high. It followed the changes among bulk Ge–Ga–Se glasses, but among like tellurides it did worse than assuming none. Other temperatures are unchecked, and many such glasses soften or crystallise below 600 K.", "at_300_k_w_per_m_k": 0.134, "along_x_y_and_z_at_300_k_w_per_m_k": [0.141, 0.132, 0.129], "by_temperature_w_per_m_k": {"100 K": 0.122, "150 K": 0.128, "200 K": 0.131, "250 K": 0.133, "300 K": 0.134, "400 K": 0.135, "500 K": 0.136, "600 K": 0.136}}, "run_times": ["r²SCAN+rVV10 relaxation, perturbation theory and Allen–Feldman sums in our DFT code (100 atoms): 760 s on 16 vCPUs (AMD EPYC)."]}